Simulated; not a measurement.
{"formula": "CeBr8", "space_group": "C2/c", "property": "band gap", "method": {"name": "HSE06, without phonons or spin–orbit coupling, but for the values that name the coupling", "program": "dft", "known_error": "In our three tests on gaps that end in an empty f level, HSE06 without spin–orbit coupling lay 0 to 1.1 eV above the measured optical gap."}, "notes": ["The remaining notes are on the crystal's structure and ground state.", "r²SCAN leaves the 4f electron of trivalent Ce at the Fermi level, which can make an insulator a metal. A partly filled 4f shell has several states in r²SCAN, and a calculation can end in one that is up to 0.1 eV per atom above the lowest."], "caution": "The crystal's structure or ground state is in some doubt; see the notes after the results.", "structure": {"cell": {"a": 13.669, "b": 12.777, "c": 7.315, "beta": 91.47}, "sites": [["Ce", "4e", 0, 0.095, 0.25], ["Br", "8f", 0.1094, 0.0738, 0.9246], ["Br", "8f", 0.1273, 0.2318, 0.3895], ["Br", "8f", 0.1293, 0.3625, 0.8906], ["Br", "8f", 0.1292, 0.5004, 0.14]], "relaxed_in": "r²SCAN+rVV10", "starting_structure": "a guess, made by putting other elements into another crystal's structure, and relaxing or resizing it with learned potentials"}, "values": {"band_gap_eV": 1.58, "gap_type": "direct", "valence_top_at": "Γ", "conduction_bottom_at": "Γ", "least_direct_gap_eV": 1.58, "band_gap_with_spin_orbit_eV": 1.49}, "ground_state": {"method": "r²SCAN+rVV10", "program": "dft", "energy_above_hull_meV_per_atom": 46, "band_gap_eV": 0.52, "magnetic_order": "none"}, "notes_on_the_results": {"notes": ["The gap with spin–orbit coupling is HSE06's, less the 0.09 eV that the coupling takes from the gap in r²SCAN on this structure.", "The remaining notes are on the crystal's structure and ground state.", "The crystal's relaxation moved far from the starting structure.", "Its Ce comes out tetravalent, with no moment, which is doubtful in a compound without N, O, F or Cl: in our tests Ce was trivalent in all 30 such compounds that had a gap and a measured structure, though most of their formulas ask for that. So the real crystal, if it exists, may have moments on Ce, and then a narrower gap or none, whatever the method's usual error."]}, "run_times": {"this_property": ["HSE06 single point with band energies (18 atoms, 24 k-points, bands at 3 k-points): 3.0 min on 32 vCPUs (Intel Xeon).", "r²SCAN single point (18 atoms, 16 k-points): 31 s on 4 vCPUs (Intel Xeon).", "r²SCAN single point (18 atoms, 64 k-points): 13 s on 16 vCPUs (Intel Xeon).", "r²SCAN single point with band energies, 2 runs (18 atoms, 48 k-points): 8 s (bands at 27 k-points) and 12 s (bands at 75 k-points) on 16 vCPUs (Intel Xeon).", "r²SCAN+SOC single point with band energies (18 atoms, 30 k-points, with a search for the band edges over many further k-points): 56 s on 16 vCPUs (Intel Xeon).", "Together these used 2.0 vCPU-hours.", "Of these, the runs added for a study of the band edges with spin–orbit coupling (methods run: r²SCAN, r²SCAN+SOC) used 26 vCPU-minutes.", "A calculation may also rest on runs that weren't added for it."]}}